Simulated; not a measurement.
{"formula": "Ba6Al4(B6O13)(B6O14)(BO3)2", "space_group": "P-1", "property": "relaxed structure and ground state", "method": {"name": "LDA", "program": "dft", "in_general": "The crystal is relaxed with density functional theory in a plane-wave PAW code, using LDA, the local density approximation, with spin. DFT starts from a learned potential's guess (PET-MAD or PET-OMat) where that lies near the starting structure, and from the starting structure too where the guess goes far. A few collinear magnetic orders are tried wherever a moment survives, and the relaxation keeps the starting symmetry unless such an order lowers it. All this is at 0 K, for perfectly ordered crystals, without zero-point energy, spin–orbit coupling, a Hubbard U or long-range dispersion forces.", "caveats": ["Its PAW files were made for PBE, and in tests two programs' LDA formation energies typically differed by 0.01 eV per atom, and by 0.02 in oxides."]}, "structure": {"cell": {"a": 6.941, "b": 13.667, "c": 14.509, "alpha": 86.03, "beta": 89.31, "gamma": 83.3}, "sites": [["Ba", "2i", 0.0461, 0.1484, 0.2416], ["Ba", "2i", 0.0535, 0.6419, 0.2413], ["Ba", "2i", 0.2085, 0.907, 0.4527], ["Ba", "2i", 0.2153, 0.4101, 0.4526], ["Ba", "2i", 0.4248, 0.8902, 0.1754], ["Ba", "2i", 0.4353, 0.3933, 0.1708], ["Al", "2i", 0.0495, 0.594, 0.9661], ["Al", "2i", 0.0615, 0.1766, 0.9563], ["Al", "2i", 0.2818, 0.6415, 0.6268], ["Al", "2i", 0.2881, 0.14, 0.6272], ["B", "2i", -0.0034, 0.6089, 0.7705], ["B", "2i", 0.0079, 0.1124, 0.7727], ["B", "2i", 0.1497, 0.6748, 0.4445], ["B", "2i", 0.1525, 0.1734, 0.446], ["B", "2i", 0.2314, 0.3661, 0.9324], ["B", "2i", 0.2502, 0.8634, 0.9234], ["B", "2i", 0.4192, 0.4448, 0.6449], ["B", "2i", 0.4217, 0.1175, 0.0336], ["B", "2i", 0.4229, 0.6305, 0.0334], ["B", "2i", 0.4298, 0.9433, 0.6444], ["B", "2i", 0.4233, 0.7271, 0.339], ["B", "2i", 0.4236, 0.2301, 0.3389], ["B", "2i", 0.4785, 0.3728, 0.8026], ["B", "2i", 0.4975, 0.1268, 0.2003], ["O", "2i", 0.0547, 0.3632, 0.1414], ["O", "2i", 0.0537, 0.8477, 0.1438], ["O", "2i", 0.0637, 0.8588, 0.9449], ["O", "2i", 0.0653, 0.5955, 0.4245], ["O", "2i", 0.072, 0.0941, 0.4225], ["O", "2i", 0.0758, 0.3032, 0.9607], ["O", "2i", 0.0951, 0.9522, 0.2642], ["O", "2i", 0.1083, 0.4522, 0.2711], ["O", "2i", 0.1235, 0.4617, 0.9524], ["O", "2i", 0.147, 0.6537, 0.7283], ["O", "2i", 0.1673, 0.1496, 0.7326], ["O", "2i", 0.1615, 0.2007, 0.5352], ["O", "2i", 0.1698, 0.7052, 0.5318], ["O", "2i", 0.2194, 0.7334, 0.3714], ["O", "2i", 0.2249, 0.2352, 0.3766], ["O", "2i", 0.2861, 0.6308, 0.9684], ["O", "2i", 0.2979, 0.1158, 0.9633], ["O", "2i", 0.2914, 0.3534, 0.8389], ["O", "2i", 0.3073, 0.8606, 0.8336], ["O", "2i", 0.3408, 0.5218, 0.5886], ["O", "2i", 0.3479, 0.0202, 0.5894], ["O", "2i", 0.373, 0.1033, 0.1244], ["O", "2i", 0.3917, 0.6005, 0.1243], ["O", "2i", 0.3869, 0.8723, 0.9904], ["O", "2i", 0.3993, 0.3439, 0.9945], ["O", "2i", 0.4063, 0.2127, 0.2402], ["O", "2i", 0.4175, 0.7098, 0.2405], ["O", "2i", 0.4516, 0.8514, 0.6124], ["O", "2i", 0.4581, 0.3546, 0.6098], ["O", "2i", 0.4569, 0.4591, 0.7351], ["O", "2i", 0.4891, 0.9582, 0.7321], ["O", "2i", 0.4906, 0.8204, 0.3518], ["O", "2i", 0.5048, 0.6774, 0.6521]], "relaxed_in": "LDA", "starting_structure": "a measured one from the Crystallography Open Database", "before_relaxation": {"space_group": "P-1", "cell": {"a": 7.007, "b": 13.88, "c": 14.702, "alpha": 86.48, "beta": 88.99, "gamma": 83.46}, "sites": [["Ba", "2i", 0.0414, 0.1458, 0.2423], ["Ba", "2i", 0.0496, 0.6409, 0.242], ["Ba", "2i", 0.2122, 0.9055, 0.4539], ["Ba", "2i", 0.2159, 0.408, 0.4531], ["Ba", "2i", 0.428, 0.8879, 0.175], ["Ba", "2i", 0.4365, 0.3904, 0.172], ["Al", "2i", 0.0504, 0.5927, 0.965], ["Al", "2i", 0.0606, 0.1786, 0.9574], ["Al", "2i", 0.2824, 0.6418, 0.6267], ["Al", "2i", 0.2862, 0.1408, 0.6279], ["B", "2i", 0.0008, 0.6096, 0.7693], ["B", "2i", 0.009, 0.1146, 0.7731], ["B", "2i", 0.1579, 0.671, 0.4459], ["B", "2i", 0.1603, 0.1692, 0.4467], ["B", "2i", 0.2328, 0.3674, 0.932], ["B", "2i", 0.2532, 0.8631, 0.9257], ["B", "2i", 0.4165, 0.4451, 0.6478], ["B", "2i", 0.4184, 0.1189, 0.0344], ["B", "2i", 0.4239, 0.6253, 0.0346], ["B", "2i", 0.4251, 0.9444, 0.6487], ["B", "2i", 0.4297, 0.7249, 0.3384], ["B", "2i", 0.431, 0.2268, 0.3397], ["B", "2i", 0.4791, 0.3731, 0.8033], ["B", "2i", 0.4978, 0.1275, 0.1992], ["O", "2i", 0.0455, 0.3628, 0.1416], ["O", "2i", 0.0495, 0.8474, 0.1429], ["O", "2i", 0.0704, 0.8541, 0.9475], ["O", "2i", 0.0718, 0.5944, 0.4251], ["O", "2i", 0.0781, 0.0927, 0.4229], ["O", "2i", 0.0804, 0.3062, 0.963], ["O", "2i", 0.0959, 0.9496, 0.2626], ["O", "2i", 0.1057, 0.45, 0.2699], ["O", "2i", 0.1167, 0.4602, 0.9514], ["O", "2i", 0.1481, 0.6542, 0.7271], ["O", "2i", 0.1618, 0.1524, 0.731], ["O", "2i", 0.1637, 0.197, 0.5353], ["O", "2i", 0.1713, 0.7014, 0.5326], ["O", "2i", 0.2299, 0.7291, 0.3744], ["O", "2i", 0.2335, 0.2306, 0.3796], ["O", "2i", 0.2888, 0.6241, 0.9712], ["O", "2i", 0.2939, 0.117, 0.9666], ["O", "2i", 0.2939, 0.3541, 0.84], ["O", "2i", 0.3095, 0.8564, 0.8363], ["O", "2i", 0.3438, 0.5227, 0.5926], ["O", "2i", 0.3489, 0.0215, 0.5949], ["O", "2i", 0.373, 0.1035, 0.1245], ["O", "2i", 0.3898, 0.5997, 0.1251], ["O", "2i", 0.3916, 0.869, 0.9908], ["O", "2i", 0.3989, 0.3515, 0.9935], ["O", "2i", 0.407, 0.2103, 0.2415], ["O", "2i", 0.4196, 0.7079, 0.2417], ["O", "2i", 0.4431, 0.8547, 0.616], ["O", "2i", 0.448, 0.356, 0.6131], ["O", "2i", 0.4587, 0.4586, 0.7366], ["O", "2i", 0.4843, 0.9577, 0.7363], ["O", "2i", 0.4966, 0.8169, 0.3523], ["O", "2i", 0.4998, 0.6813, 0.6508]]}}, "values": {"volume_Å3_per_atom": 11.96, "density_g_per_cm3": 3.92, "formation_energy_eV_per_atom": -3.056, "band_gap_eV": 4.6, "least_direct_gap_eV": 4.6, "magnetic_order": "none"}, "measured": ["The calculation began from the structure of COD 1560698 (Chen et al., Journal of Solid State Chemistry, 2016, doi:10.1016/j.jssc.2016.10.014)."], "notes_on_the_results": {"notes": ["Relaxed Ba₆Al₄(B₆O₁₃)(B₆O₁₄)(BO₃)₂: space group P-1, 114 atoms in the primitive cell, 11.96 Å³ per atom, 3.92 g/cm³", "Neighbours: Ba1 has 9 O at 2.66 to 3.19 Å [1 more O at 3.40 Å]. Ba2 has 9 O at 2.58 to 3.12 Å [2 more O at 3.53 Å]. Ba3 and Ba4 have 10 O at 2.63 to 3.38 Å [more O from 3.87 Å]. Ba5 has 9 O at 2.58 to 3.12 Å [1 more O at 3.68 Å]. Ba6 has 9 O (8 at 2.63 to 2.85 and 1 at 3.24 Å) [1 more O at 3.72 Å]. Al1 has 5 O at 1.76 to 1.94 Å. Al2, Al3 and Al4 have 4 O at 1.72 to 1.76 Å [AlO₄ tetrahedron, angles 103 to 118°]. B1, B2, B3, B4, B6, B7, B8, B9 and B10 have 3 O at 1.34 to 1.40 Å. B5, B11, B12, B13 and B14 have 4 O at 1.42 to 1.49 Å. O1, O20 and O21 have 1 B at 1.35 to 1.39 Å, 1 Al at 1.76 Å (B–O–Al 123 to 130°) and 2 Ba (1 at 2.76 to 2.84 and 1 at 3.19 to 3.38 Å). O2 and O10 have 1 B at 1.39 to 1.40 Å, 1 Al at 1.74 Å (B–O–Al 135 to 136°) and 2 Ba at 2.76 to 3.24 Å. O3, O13, O16 and O17 have 1 B at 1.34 to 1.37 Å, 1 Al at 1.72 to 1.77 Å (B–O–Al 126 to 135°) and 1 Ba at 2.77 to 2.95 Å. O4, O5, O7 and O8 have 1 B at 1.34 to 1.35 Å and 3 Ba at 2.58 to 2.86 Å. O6 has 1 B at 1.49 Å, 2 Al at 1.75 and 1.94 Å and 1 Ba at 3.09 Å. O9 has 1 B at 1.47 Å and 2 Al at 1.84 and 1.86 Å. O11 and O12 have 1 B at 1.38 Å, 1 Al at 1.72 to 1.74 Å (B–O–Al 129 to 136°) and 2 Ba at 3.09 to 3.12 Å. O14, O15, O22, O23, O26 and O27 have 2 B at 1.36 to 1.49 Å (120 to 128° apart) and 2 Ba at 2.58 to 2.94 Å. O18, O19, O24, O25, O28, O29, O30 and O31 have 2 B at 1.36 to 1.47 Å (117 to 125° apart) and 1 Ba at 2.67 to 2.89 Å. O32 and O33 have 1 B at 1.43 Å, 1 Al at 1.72 to 1.73 Å (B–O–Al 135°) and 2 Ba at 2.65 to 2.70 Å. The shortest Al–Al distance is 2.84 Å, Ba–B 3.09 Å, Ba–Al 3.48 Å and Ba–Ba 3.92 Å.", "Formation energy: −3.056 eV per atom, from bcc Ba (space group Im-3m), fcc Al (space group Fm-3m), α-rhombohedral B (space group R-3m) and O₂ molecules.", "Magnetism: no moments survive from a start with parallel spins.", "Band gap (LDA): 4.60 eV, direct, at Γ."]}, "run_times": {"this_calculation": ["The learned potential PET-MAD, first guess at the structure, which DFT may not use (114 atoms): 1.8 min on 4 vCPUs (AMD EPYC).", "LDA single point, 2 runs (114 atoms): 43 s (8 k-points, spin-polarised) and 53 s (32 k-points) on 16 vCPUs (AMD EPYC).", "LDA relaxation (114 atoms, 8 k-points, 9 steps): 51 s on 16 vCPUs (AMD EPYC).", "LDA single point with band energies, 2 runs (114 atoms, 8 k-points): 33 s (bands at 15 k-points) and 1.9 min (bands at 40 k-points) on 16 vCPUs (AMD EPYC).", "Together these used 85 vCPU-minutes."]}}